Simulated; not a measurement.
{"title": "PH₂* → PH* + H*, at the two atoms of one dimer (Ge–PH₂ and Ge–H) on Si(001)-2×1", "sort": "decomposition of an adsorbed fragment", "process": "epitaxy on Si from the vapour, or its doping, pretreatment or contamination", "equation": "PH₂* → PH* + H*", "surface": "Si(001)-2×1: rows of dimers, eight to a cell. It is clean but for the reacting site. The site is the two atoms of one dimer (Ge and Ge), of which the first bears PH₂ and the second H. In the equation, * marks a group on the surface.", "series": [{"series": "decomposition of an adsorbed fragment, as the site's atoms change (reaction: PH₂* → PH* + H*; crystal: Si; face: (001)-2×1; cover of the other sites: none; site: the two atoms of one dimer; other atom's group: H)", "what_changes": "the site's atoms", "here": "at the two atoms of one dimer (Ge–PH₂ and Ge–H)"}, {"series": "decomposition of an adsorbed fragment, as the reaction changes (crystal: Si; face: (001)-2×1; cover of the other sites: none; site: the two atoms of one dimer; site's atoms: Ge and Ge; other atom's group: H)", "what_changes": "the reaction", "here": "PH₂* → PH* + H*, at the two atoms of one dimer (Ge–PH₂ and Ge–H)"}], "method": {"slab": "The slab has 7 atomic layers, and was built at the bulk's r²SCAN+rVV10 lattice constants. Its lowest two layers are held, as is the underside's ending of H. The top's reconstruction and cover were chosen, and weren't tested against others. For this record DFT relaxed all but the 64 held atoms of the slab's 148 (Ge₂Si₁₁₀PH₃₅), in a periodic cell of 15.37 by 15.37 Å at 90° (2.36 nm²) that is 25 Å high.", "dft": "Plane-wave PAW DFT in our DFT code, with a cutoff of 510 eV (around which the plane waves fade out), the single k-point (0.25, 0.25), Gaussian smearing of 0.02 eV and a dipole correction. Structures were converged on r²SCAN+rVV10's own forces, to 0.03 eV/Å unless a doubt says otherwise, by our optimiser, in which a learned potential only chooses the next point. Each energy is then a single point with a search for lower electronic states, magnetic ones included. The values in HSE06-D3(BJ), rev-vdW-DF2 and RPBE are such single points on r²SCAN+rVV10's structures, and not those methods' own minima or saddles. RPBE has no dispersion term, so can put a state that dispersion binds, as it does a large adsorbed molecule, far too high.", "search": "Paths were searched with the potential PET-MAD (PET-MAD-S 1.6, learned from r²SCAN without spin), with D3(BJ) added. From 16 choices of reacting atoms it relaxed 112 poses with the bonds half made, tried to climb from 17 of them to saddles, and drove the bonds from 10 other starts, and found 7 paths, repeats included. The choices were of these sorts: the group's H moves to a surface Si atom that is two bonds from its site, and its P atom bonds to a surface Ge atom that is bonded to its site; the group's H moves to a surface Si atom that is two bonds from its site, and its P atom bonds to a surface Si atom that is two bonds from its site; the group's H moves to a surface Si atom that is two bonds from its site, and its P atom bonds to a surface Si atom that is three or more bonds from its site; the group's H moves to a surface Si atom that is three or more bonds from its site, and its P atom bonds to a surface Ge atom that is bonded to its site; the group's H moves to a surface Si atom that is three or more bonds from its site, and its P atom bonds to a surface Si atom that is two bonds from its site; the group's H moves to a surface Si atom that is three or more bonds from its site, and its P atom bonds to a surface Si atom that is three or more bonds from its site. 3 of the lowest paths were then tried in DFT. The record gives one that runs downhill from the gas if there is one, and otherwise the lowest, preferring those without side reactions. Each saddle has a negative curvature in DFT, and was followed down on both sides. A lower path, or another reaction altogether, may exist.", "zero_point_terms": "They are harmonic, from the vibrations of 12 atoms at and around the reacting bonds, with all the others held. Each is for r²SCAN+rVV10's own states, and needn't suit a method whose value is between others.", "warnings": "The optimiser's points go through the program's interface for dynamics, which can warn of a trajectory's energy whenever the search jumps to an unrelated structure. A real change of electronic state at a given structure shows against its single point, and is then listed as a doubt."}, "known_errors": ["This sort of step missed our check against measurements. Against a barrier that we estimated from the measured lifetime of SiH₃ on Si(001) and an assumed prefactor, with zero-point terms added and the lowest of our mechanisms, r²SCAN+rVV10 was 0.34 eV too low (36% of its size). On the same structures the error was 0.34 eV (37%) in HSE06-D3(BJ), 0.53 eV (56%) in rev-vdW-DF2, 0.40 eV (43%) in RPBE.", "In 94 random steps of this kind, a second search with two to four times the tries found a path more than 0.1 eV lower, or one with no barrier, in 6, where barriers averaged 1.0 eV. Six slower ones hadn't ended, and neither search can find a mechanism that wasn't among its routes.", "On our structures, mostly of non-metals, VASP's single points repeated 133 of r²SCAN+rVV10's barriers to 0.008 eV on average (1% of their mean size), and 159 reaction energies to 0.012 eV (1%). A finer k-mesh moved such values by under 0.01 eV on average (under 1%), and by 0.17 eV at most.", "Energies are electronic ones, extrapolated to no smearing, with no zero-point, thermal or entropy terms and no spin–orbit coupling. They hold for this slab and coverage, and the slab's size wasn't varied for this case."], "doubts": ["Some of these results are doubtful; see the notes after them."], "reacting_bonds": {"site_and_mechanism": "the group's H moves to a surface Si atom that is two bonds from its site, and its P atom bonds to a surface Si atom that is two bonds from its site", "bonds_to_form": ["H148–Si7", "P146–Si15"], "bonds_to_break": ["P146–H148"]}, "outcome": "Two saddles were found on the path.", "values": [{"quantity": "barrier", "definition": "The energy of saddle 1 less that of the surface before the step. It's the path's largest rise from a minimum to a later saddle. The path itself starts 0.10 eV above the latter, and no barrier between those two was calculated.", "eV": {"r²SCAN+rVV10": 0.85, "HSE06-D3(BJ)": 1.03, "rev-vdW-DF2": 0.98, "RPBE": 1.02}, "agreement": "The slab's 3 methods with dispersion span 0.18 eV, or 21% of r²SCAN+rVV10's value.", "zero_point_term_to_add_eV": {"r²SCAN+rVV10": -0.11}}, {"quantity": "reverse barrier", "definition": "The energy of saddle 1 less that of the path's end. It's the largest such rise on the way back from the path's end.", "eV": {"r²SCAN+rVV10": 1.31, "HSE06-D3(BJ)": 1.33, "rev-vdW-DF2": 1.17, "RPBE": 1.15}, "agreement": "The slab's 3 methods with dispersion span 0.16 eV, or 12% of r²SCAN+rVV10's value.", "zero_point_term_to_add_eV": {"r²SCAN+rVV10": -0.11}}, {"quantity": "reaction energy", "definition": "The energy of the path's end less that of the surface before the step. It's negative where the step releases energy. The product is the minimum in which this path ends, and may not be the lowest.", "eV": {"r²SCAN+rVV10": -0.46, "HSE06-D3(BJ)": -0.3, "rev-vdW-DF2": -0.19, "RPBE": -0.13}, "agreement": "The slab's 3 methods with dispersion agree on the sign, and span 0.27 eV, or 59% of r²SCAN+rVV10's value. RPBE, without dispersion, has the same sign as r²SCAN+rVV10.", "zero_point_term_to_add_eV": {"r²SCAN+rVV10": 0.0}}, {"quantity": "reaction energy to the lowest product found", "definition": "The same equation's energy, to the lowest product of a separate search over sites and conformers, which was built by rule and relaxed by DFT. No path to that product was calculated. This case's series take this value. Its route or site, before it relaxed: the group's P atom bridges to a Si atom of the next dimer along the row, and what it loses takes that dimer's other atom. In it Si15 is bonded to Si27, P146, Si16 and Si31; Si16 is bonded to H147, Si28, Si32 and Si15; P146 is bonded to H148, Si15 and Ge11; H147 is bonded to Si16.", "eV": {"r²SCAN+rVV10": -0.69, "HSE06-D3(BJ)": -0.59, "rev-vdW-DF2": -0.61, "RPBE": -0.54}, "agreement": "The slab's 3 methods with dispersion agree on the sign, and span 0.10 eV, or 14% of r²SCAN+rVV10's value. RPBE, without dispersion, has the same sign as r²SCAN+rVV10."}], "rate_constants": {"about": "log₁₀ of rates in s⁻¹ over one saddle at one site, by harmonic transition-state theory. Each takes its method's energies, and r²SCAN+rVV10's quantum vibrations of the atoms that the zero-point terms cover, with those under 50 cm⁻¹ raised to that. The spread is that of the methods with dispersion. It isn't the whole error, since tunnelling, other paths, anharmonic motion and the other atoms' entropy are left out. None is given where a barrier is too low for the theory, or from a molecule that the method binds by under 3kT. They haven't been checked against measurements, and aren't rates of growth or etching.", "tables": [{"of": "From the surface before the step over saddle 1.", "rates": [{"celsius": 400, "log10_per_second": {"r²SCAN+rVV10": 6.8, "HSE06-D3(BJ)": 5.5, "rev-vdW-DF2": 5.8, "RPBE": 5.5}, "spread_in_decades": 1.3}, {"celsius": 600, "log10_per_second": {"r²SCAN+rVV10": 8.1, "HSE06-D3(BJ)": 7.1, "rev-vdW-DF2": 7.4, "RPBE": 7.1}, "spread_in_decades": 1.0}, {"celsius": 800, "log10_per_second": {"r²SCAN+rVV10": 9.0, "HSE06-D3(BJ)": 8.2, "rev-vdW-DF2": 8.4, "RPBE": 8.2}, "spread_in_decades": 0.8}, {"celsius": 1000, "log10_per_second": {"r²SCAN+rVV10": 9.6, "HSE06-D3(BJ)": 8.9, "rev-vdW-DF2": 9.1, "RPBE": 8.9}, "spread_in_decades": 0.7}]}, {"of": "Backwards from the path's end over saddle 1.", "rates": [{"celsius": 400, "log10_per_second": {"r²SCAN+rVV10": 4.4, "HSE06-D3(BJ)": 4.3, "rev-vdW-DF2": 5.5, "RPBE": 5.6}, "spread_in_decades": 1.2}, {"celsius": 600, "log10_per_second": {"r²SCAN+rVV10": 6.5, "HSE06-D3(BJ)": 6.4, "rev-vdW-DF2": 7.4, "RPBE": 7.4}, "spread_in_decades": 1.0}, {"celsius": 800, "log10_per_second": {"r²SCAN+rVV10": 7.9, "HSE06-D3(BJ)": 7.8, "rev-vdW-DF2": 8.6, "RPBE": 8.6}, "spread_in_decades": 0.8}, {"celsius": 1000, "log10_per_second": {"r²SCAN+rVV10": 8.8, "HSE06-D3(BJ)": 8.8, "rev-vdW-DF2": 9.4, "RPBE": 9.5}, "spread_in_decades": 0.6}]}]}, "notes": ["HSE06-D3(BJ)'s values are less sure, since the program warned of the surface before the step, saddle 1, saddle 2 and the path's end (dispersion reference change)."], "states": {"about": "All of these are r²SCAN+rVV10's, unless a key names another method. An atom's number is its place in the cell, and a bonded neighbour is any atom within about 1.3 times the sum of the covalent radii, which at a saddle can be a mere contact. Energies count from the surface before the step, with any arriving gas far away. An imaginary wavenumber is from DFT's curvature along a direction that the optimiser's model gave, so its size is a lower limit. Stiff vibrations are the harmonic ones above 1300 cm⁻¹, of the atoms around the reacting bonds alone. Bader's charges are left out where their basins were doubtful, and on a slab with covalent bonds between like atoms, where their signs can mislead. Löwdin's are on another scale, and are too positive by the electrons that their orbitals miss, as their mean shows. Atoms' moments are Hirshfeld's. A slab's gap and edges are those of the whole thin slab at its k-points, surface states and underside included, so they aren't the material's own. Those points omit Γ, so they can overstate even the slab's gap, and serve only to compare states. The dipole is the whole cell's, and is positive where its positive end is on top.", "in_order": [{"state": "the surface before the step", "is": "a minimum", "energy_eV": 0.0, "lengths_Å": {"H148–Si7": 4.6, "P146–Si15": 4.5, "P146–H148": 1.43}, "stiff_vibrations_per_cm": [2339, 2360], "bonded_neighbours_Å": {"Si7": "Si8 2.32, Si19 2.37, Si23 2.38", "Si15": "Si16 2.32, Si31 2.37, Si27 2.38", "P146": "H147 1.42, H148 1.43, Ge11 2.33", "H148": "P146 1.43"}, "loewdin_charges_e": {"Si7": -0.13, "Si15": -0.14, "P146": 0.02, "H148": 0.04, "mean of all atoms": 0.04}, "gap_eV": {"r²SCAN+rVV10": 0.65, "HSE06-D3(BJ)": 1.02}, "band_edges_from_the_vacuum_eV": {"r²SCAN+rVV10": {"highest_filled": -5.35, "lowest_empty": -4.7}, "HSE06-D3(BJ)": {"highest_filled": -5.52, "lowest_empty": -4.49}}, "dipole_e_Å": -0.29}, {"state": "the path's start", "is": "a minimum", "energy_eV": 0.1, "lengths_Å": {"H148–Si7": 3.73, "P146–Si15": 4.25, "P146–H148": 1.42}}, {"state": "saddle 1", "is": "a saddle", "energy_eV": 0.85, "lengths_Å": {"H148–Si7": 1.69, "P146–Si15": 5.3, "P146–H148": 1.87}, "angles_deg": {"P146–H148–Si7": 145, "H148–P146–Si15": 135}, "imaginary_wavenumber_per_cm": 1072, "stiff_vibrations_per_cm": [2331], "bonded_neighbours_Å": {"Si7": "H148 1.69, Si23 2.34, Si8 2.37, Si19 2.38", "Si15": "Si16 2.32, Si31 2.38, Si27 2.38", "P146": "H147 1.43, Ge11 2.35", "H148": "Si7 1.69"}, "loewdin_charges_e": {"Si7": 0.12, "Si15": -0.13, "P146": 0.03, "H148": -0.03, "mean of all atoms": 0.04}, "moments_muB": {"cell": 0.0, "Si8": 0.55, "P146": -0.47, "Si7": -0.18}, "gap_eV": {"r²SCAN+rVV10": 0.55, "HSE06-D3(BJ)": 0.91}, "dipole_e_Å": -0.26}, {"state": "intermediate 1", "is": "a minimum", "energy_eV": 0.22, "lengths_Å": {"H148–Si7": 1.49, "P146–Si15": 4.36, "P146–H148": 3.97}}, {"state": "intermediate 2", "is": "a minimum", "energy_eV": 0.33, "lengths_Å": {"H148–Si7": 1.49, "P146–Si15": 4.58, "P146–H148": 3.96}}, {"state": "saddle 2", "is": "a saddle", "energy_eV": 0.37, "lengths_Å": {"H148–Si7": 1.49, "P146–Si15": 3.68, "P146–H148": 4.82}, "angles_deg": {"P146–H148–Si7": 97, "H148–P146–Si15": 133}, "imaginary_wavenumber_per_cm": 61, "stiff_vibrations_per_cm": [2169, 2321], "bonded_neighbours_Å": {"Si7": "H148 1.49, Si19 2.35, Si23 2.36, Si8 2.39", "Si15": "Si16 2.33, Si27 2.34, Si31 2.34", "P146": "H147 1.43, Ge11 2.31", "H148": "Si7 1.49"}, "loewdin_charges_e": {"Si7": 0.17, "Si15": 0.04, "P146": 0.0, "H148": -0.04, "mean of all atoms": 0.04}, "moments_muB": {"cell": 0.0, "P146": -0.71, "Si8": 0.59, "Si16": -0.5, "Si15": 0.42}, "gap_eV": {"r²SCAN+rVV10": 0.55, "HSE06-D3(BJ)": 0.9}, "dipole_e_Å": -0.24}, {"state": "the path's end", "is": "a minimum", "energy_eV": -0.46, "lengths_Å": {"H148–Si7": 1.49, "P146–Si15": 2.38, "P146–H148": 5.91}, "stiff_vibrations_per_cm": [2169, 2316], "bonded_neighbours_Å": {"Si7": "H148 1.49, Si19 2.37, Si23 2.37, Si8 2.39", "Si15": "Si27 2.32, Si16 2.39, Si31 2.42, P146 2.38", "P146": "H147 1.43, Si15 2.38, Ge11 2.48", "H148": "Si7 1.49"}, "loewdin_charges_e": {"Si7": 0.17, "Si15": 0.14, "P146": -0.04, "H148": -0.04, "mean of all atoms": 0.04}, "moments_muB": {"cell": 0.0, "Si8": 0.59, "Si16": -0.58}, "gap_eV": {"r²SCAN+rVV10": 0.55, "HSE06-D3(BJ)": 0.9}, "dipole_e_Å": -0.21}]}, "structures": {"about": "Positions in Å of the reacting groups and the atoms that hold them, with the vacuum along +z. The slab is periodic in its plane, so two bonded atoms may be printed a cell apart. The minima and saddles are r²SCAN+rVV10's.", "the path's start": "Si7 8.47 3.84 14.89; Si8 10.78 3.81 14.83; Ge11 8.32 7.72 15.05; Si15 8.28 11.52 15.25; Si16 10.49 11.58 14.54; Si19 7.78 1.92 13.77; Si23 7.78 5.77 13.77; Si27 7.81 9.70 13.79; Si31 7.79 13.34 13.82; P146 7.55 7.84 17.25; H147 6.19 7.74 16.86; H148 7.66 6.43 17.45", "saddle 1": "Si7 8.42 3.99 14.97; Si8 10.79 3.85 14.90; Ge11 8.33 7.58 15.03; Si15 8.29 11.52 15.26; Si16 10.49 11.56 14.55; Si19 7.76 2.00 13.85; Si23 7.84 5.76 13.56; Si27 7.78 9.66 13.87; Si31 7.79 13.35 13.83; P146 7.66 6.57 17.04; H147 6.31 6.46 16.60; H148 7.95 4.86 16.33", "saddle 2": "Si7 8.43 3.84 15.02; Si8 10.82 3.82 14.93; Ge11 8.38 7.73 15.05; Si15 8.45 11.45 14.93; Si16 10.78 11.54 14.87; Si19 7.79 1.95 13.77; Si23 7.78 5.75 13.81; Si27 7.82 9.59 13.66; Si31 7.77 13.40 13.82; P146 7.59 8.57 17.05; H147 6.25 8.63 16.55; H148 7.89 3.80 16.40", "the path's end": "Si7 8.41 3.86 15.05; Si8 10.80 3.84 14.96; Ge11 8.38 7.97 15.01; Si15 8.43 11.23 14.97; Si16 10.80 11.48 14.93; Si19 7.77 1.96 13.80; Si23 7.75 5.84 13.92; Si27 7.88 9.62 13.40; Si31 7.75 13.30 13.93; P146 7.79 9.70 16.68; H147 6.43 9.71 16.25; H148 7.89 3.79 16.45"}, "notes_on_the_results": {"doubts": ["In at least one state a bare dimer is flat, with opposed spins, where the clean face's are buckled. ", "The program warned of the lowest product in HSE06-D3(BJ) (dispersion reference change)."]}, "run_times": ["relaxations with the learned potential PET-MAD and D3(BJ) (148 atoms): 93 s on 8 vCPUs (AMD EPYC).", "r²SCAN+rVV10 relaxation in our DFT code, with the learned potential PET-MAD choosing the steps, 14 runs (148 atoms): 69 to 1,198 s each on 16 vCPUs (AMD EPYC, Intel Xeon).", "r²SCAN+rVV10 single point in our DFT code, with a search for lower electronic states, 24 runs (148 atoms): 135 to 739 s each on 16 vCPUs (AMD EPYC, AMD EPYC 9755, Intel Xeon).", "search for the step's paths with the learned potential PET-MAD and D3(BJ) (148 atoms): 4,355 s on 16 vCPUs (Intel Xeon).", "r²SCAN+rVV10 search for saddles and their ends in our DFT code, with the learned potential PET-MAD choosing the steps, 2 runs (148 atoms): 1,474 to 8,991 s each on 16 vCPUs (AMD EPYC, Intel Xeon).", "rev-vdW-DF2 single point in our DFT code, with a search for lower electronic states, 2 runs (148 atoms): 69 to 102 s each on 16 vCPUs (AMD EPYC).", "RPBE single point in our DFT code, with a search for lower electronic states, 2 runs (148 atoms): 74 to 77 s each on 16 vCPUs (AMD EPYC, Intel Xeon).", "HSE06-D3(BJ) single point in our DFT code, with a search for lower electronic states (148 atoms): 22 s on one H200.", "rev-vdW-DF2 single points on 3 structures in our DFT code, with a search for lower electronic states (148 atoms): 775 s on 16 vCPUs (AMD EPYC).", "RPBE single points on 3 structures in our DFT code, with a search for lower electronic states (148 atoms): 572 s on 16 vCPUs (AMD EPYC).", "HSE06-D3(BJ) single points on 3 structures in our DFT code, with a search for lower electronic states (148 atoms): 72 s on one H200.", "r²SCAN+rVV10 force constants by finite differences in our DFT code, 4 runs (148 atoms): 983 to 4,006 s each on 16 vCPUs (AMD EPYC).", "search for the lowest product with the learned potential PET-MAD and D3(BJ) (148 atoms): 640 s on 16 vCPUs (AMD EPYC).", "HSE06-D3(BJ) single point in our DFT code, with a search for lower electronic states (148 atoms): 968 s on 16 vCPUs (Intel Xeon)."]}